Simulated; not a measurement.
{"formula": "RbNa3(NO3)4", "space_group": "R32", "property": "spin–orbit splittings at the band edges", "method": {"name": "r²SCAN with spin–orbit coupling", "program": "dft", "known_error": "In our tests on 11 semiconductors with no atom heavier than tellurium, r²SCAN's split-off energies were typically 5% under the measured ones (in Carrier and Wei, arXiv:cond-mat/0403409), while its gaps are usually too narrow, and its spin splittings have had only one test against measurement (Sakano et al., arXiv:1205.3005)."}, "notes": ["The bands, and so the gap, were made self-consistent with spin–orbit coupling, with no atom moved.", "Coordinates of k are in the reciprocal axes of the conventional cell.", "The remaining notes are on the crystal's structure and ground state.", "The gap in r²SCAN is typically 20 to 30% too narrow, by our tests."], "values": {"r²SCAN_gap_without_the_coupling_eV": 3.45, "r²SCAN_gap_with_the_coupling_eV": 3.45, "valence_top_at": "Γ", "conduction_bottom_at": "zone-boundary point k = (0, 1, 0.5)", "valence_spin_splitting_meV": 0, "valence_spin_splitting_coefficient_α_eV_Å": "under 0.05", "conduction_spin_splitting_meV": 0, "conduction_spin_splitting_coefficient_α_eV_Å": "under 0.05"}, "structure": {"cell": {"a": 10.445, "c": 8.825}, "sites": [["Rb", "3a", 0, 0, 0], ["Na", "9d", 0.5369, 0, 0], ["N", "3b", 0, 0, 0.5], ["N", "9e", 0.4632, 0, 0.5], ["O", "9e", 0.5839, 0, 0.5], ["O", "9e", 0.88, 0, 0.5], ["O", "18f", 0.0125, 0.2166, 0.8062]], "relaxed_in": "r²SCAN", "starting_structure": "a calculated one from the Alexandria database"}, "ground_state": {"method": "r²SCAN", "program": "dft", "energy_above_hull_meV_per_atom": 22, "magnetic_order": "none"}, "notes_on_the_results": {"notes": ["Without the coupling, neither edge is a threefold level that lies clear of the other bands, so no split-off energy is given.", "Spins at the valence edge: the band's two branches lie within 1 meV of each other. Near Γ they have no splitting that is linear in k, or one with a coefficient under 0.05 eV Å.", "Spins at the conduction edge: the band's two branches lie within 1 meV of each other. Near the zone-boundary point k = (0, 1, 0.5) they have no splitting that is linear in k, or one with a coefficient under 0.05 eV Å."]}, "run_times": {"this_property": ["r²SCAN+SOC single point with band energies (20 atoms, 54 k-points, with a search for the band edges over many further k-points): 35 s on 16 vCPUs (Intel Xeon)."]}}